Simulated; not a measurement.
{"series": "added F (1/2 for each (1×1) cell), on bare fcc (100) faces of the class: metal", "what_changes": "the material, and with it the slab's cell and thickness", "about": "These values are gathered from the members' own records, and the series may have further members that aren't given here. A pair of members is compared in the methods that have both. The methods disagree on it if two put it in opposite orders, each by more than any stated margin, and it's otherwise too close to tell if one is within that margin. Signs are counted likewise. A percentage is null where the mean size is within the margin. Agreement between methods doesn't show that they're right.", "quantities": [{"quantity": "the mean energy of 1/2 F₂(g) → F(surface), in eV", "methods_and_checks": ["r²SCAN+rVV10, on the lowest structures that a search on learned potentials and DFT's relaxations found. A mean or a change counts from the starting surface. RPBE and rev-vdW-DF2 are single points on the r²SCAN+rVV10 structures and lattice, and of those only rev-vdW-DF2 has dispersion. The cell keeps the untreated lattice, so a modified layer can be strained. Energies have no zero-point, thermal or spin–orbit terms, and none is a barrier. Against measurements, r²SCAN+rVV10 overbound atoms on metals by a mean 12% of their bonds (28% for halogens), where RPBE erred by 5%, and its shifts of levels were off by 38%. Both missed our marks."], "members": [{"member": "bare Ag(100), at 6.0 per nm²", "note": "The added atoms lie on the surface, and break none of its back bonds.", "r²SCAN+rVV10": -2.99, "RPBE": -2.28, "rev-vdW-DF2": -2.6}, {"member": "bare Al(100), at 6.3 per nm²", "note": "Back bonds broken in the cell: 15. Added atoms that lie beneath a neighbour: 0. Atoms other than H, N, O, S and halogens that lie over 1.2 Å from the starting places that they best match: 2 Al (up to 2.0 Å; 2 lifted by over 1.5 Å, and at most 1.9).", "r²SCAN+rVV10": -4.76, "RPBE": -4.18, "rev-vdW-DF2": -4.52}, {"member": "bare Au(100), at 5.9 per nm²", "note": "The added atoms lie on the surface, and break none of its back bonds.", "r²SCAN+rVV10": -2.12, "RPBE": -1.54, "rev-vdW-DF2": -1.87}, {"member": "bare Cu(100), at 7.9 per nm²", "note": "The added atoms lie on the surface, and break none of its back bonds.", "r²SCAN+rVV10": -3.26, "RPBE": -2.57, "rev-vdW-DF2": -2.9}, {"member": "bare Ir(100), at 6.8 per nm²", "note": "The added atoms lie on the surface, and break none of its back bonds.", "r²SCAN+rVV10": -2.99, "RPBE": -2.31, "rev-vdW-DF2": -2.69}, {"member": "bare Pd(100), at 6.6 per nm²", "note": "The added atoms lie on the surface, and break none of its back bonds. Its own record lists a doubt.", "r²SCAN+rVV10": -2.6, "RPBE": -2.01, "rev-vdW-DF2": -2.33}, {"member": "bare Rh(100), at 7.0 per nm²", "note": "The added atoms lie on the surface, and break none of its back bonds. Its own record lists a doubt.", "r²SCAN+rVV10": -3.11, "RPBE": -2.43, "rev-vdW-DF2": -2.8}], "agreement": {"margin": 0.03, "all methods": {"on_each_member's_sign": {"agree": 7, "disagree": 0}, "on_each_pair's_order": {"agree": 20, "disagree": 0, "too_close_to_tell": 1}}, "RPBE against r²SCAN+rVV10": {"on_each_member's_sign": {"agree": 7, "disagree": 0}, "on_each_pair's_order": {"agree": 20, "disagree": 0, "too_close_to_tell": 1}, "mean_difference": 0.644, "mean_absolute_difference_as_percent_of_the_mean_size": 20.7, "mean_absolute_difference_in_changes_between_members_as_percent_of_their_mean_size": 7.5}, "rev-vdW-DF2 against r²SCAN+rVV10": {"on_each_member's_sign": {"agree": 7, "disagree": 0}, "on_each_pair's_order": {"agree": 20, "disagree": 0, "too_close_to_tell": 1}, "mean_difference": 0.303, "mean_absolute_difference_as_percent_of_the_mean_size": 9.7, "mean_absolute_difference_in_changes_between_members_as_percent_of_their_mean_size": 7.6}}}, {"quantity": "the change of the work function, in eV", "methods_and_checks": [{"for": ["bare Ag(100), at 6.0 per nm²", "bare Au(100), at 5.9 per nm²", "bare Cu(100), at 7.9 per nm²", "bare Ir(100), at 6.8 per nm²", "bare Pd(100), at 6.6 per nm²", "bare Rh(100), at 7.0 per nm²"], "about": "r²SCAN+rVV10, on the lowest structures that a search on learned potentials and DFT's relaxations found. A mean or a change counts from the starting surface. RPBE and rev-vdW-DF2 are single points on the r²SCAN+rVV10 structures and lattice, and of those only rev-vdW-DF2 has dispersion. The cell keeps the untreated lattice, so a modified layer can be strained. Energies have no zero-point, thermal or spin–orbit terms, and none is a barrier. Against measurements, r²SCAN+rVV10 overbound atoms on metals by a mean 12% of their bonds (28% for halogens), where RPBE erred by 5%, and its shifts of levels were off by 38%. Both missed our marks."}, {"for": ["bare Al(100), at 6.3 per nm²"], "about": "r²SCAN+rVV10, on the lowest structures that a search on learned potentials and DFT's relaxations found. A mean or a change counts from the starting surface. RPBE and rev-vdW-DF2 are single points on the r²SCAN+rVV10 structures and lattice, and of those only rev-vdW-DF2 has dispersion. The cell keeps the untreated lattice, so a modified layer can be strained. Energies have no zero-point, thermal or spin–orbit terms, and none is a barrier. Against measurements, r²SCAN+rVV10 overbound atoms on metals by a mean 12% of their bonds (28% for halogens), where RPBE erred by 5%, and its shifts of levels were off by 38%. Both missed our marks. A rebuilt layer's shift of levels depends on the structure that its search ended in, which all the methods share. In 76 such layers a second search moved it by a mean 22% (0.24 eV) in r²SCAN+rVV10, and by up to 2 eV, with a change of sign. It moved 78 plain overlayers' shifts by a mean 4%, and seven of those by 0.05 to 0.5 eV."}], "members": [{"member": "bare Ag(100), at 6.0 per nm²", "r²SCAN+rVV10": 1.69, "RPBE": 1.66, "rev-vdW-DF2": 1.65}, {"member": "bare Al(100), at 6.3 per nm²", "r²SCAN+rVV10": 0.86, "RPBE": 0.87, "rev-vdW-DF2": 0.9}, {"member": "bare Au(100), at 5.9 per nm²", "r²SCAN+rVV10": 2.01, "RPBE": 1.92, "rev-vdW-DF2": 1.87}, {"member": "bare Cu(100), at 7.9 per nm²", "r²SCAN+rVV10": 2.21, "RPBE": 2.11, "rev-vdW-DF2": 2.12}, {"member": "bare Ir(100), at 6.8 per nm²", "r²SCAN+rVV10": 0.56, "RPBE": 0.49, "rev-vdW-DF2": 0.48}, {"member": "bare Pd(100), at 6.6 per nm²", "note": "Its own record lists a doubt.", "r²SCAN+rVV10": 2.07, "RPBE": 1.89, "rev-vdW-DF2": 1.81}, {"member": "bare Rh(100), at 7.0 per nm²", "note": "Its own record lists a doubt.", "r²SCAN+rVV10": 1.35, "RPBE": 1.24, "rev-vdW-DF2": 1.2}], "agreement": {"margin": 0.03, "all methods": {"on_each_member's_sign": {"agree": 7, "disagree": 0}, "on_each_pair's_order": {"agree": 20, "disagree": 1}}, "RPBE against r²SCAN+rVV10": {"on_each_member's_sign": {"agree": 7, "disagree": 0}, "on_each_pair's_order": {"agree": 20, "disagree": 0, "too_close_to_tell": 1}, "mean_difference": -0.0814, "mean_absolute_difference_as_percent_of_the_mean_size": 5.5, "mean_absolute_difference_in_changes_between_members_as_percent_of_their_mean_size": 9.5}, "rev-vdW-DF2 against r²SCAN+rVV10": {"on_each_member's_sign": {"agree": 7, "disagree": 0}, "on_each_pair's_order": {"agree": 20, "disagree": 1}, "mean_difference": -0.103, "mean_absolute_difference_as_percent_of_the_mean_size": 7.4, "mean_absolute_difference_in_changes_between_members_as_percent_of_their_mean_size": 14.7}}}]}